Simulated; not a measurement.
{"series": "Co through openings in monolayer 1T-SnS₂", "what_changes": "the opening", "about": "These values are gathered from the members' own records, and the series may have further members that aren't given here. A pair of members is compared in the methods that have both. The methods disagree on it if two put it in opposite orders, each by more than any stated margin, and it's otherwise too close to tell if one is within that margin. Signs are counted likewise. A percentage is null where the mean size is within the margin. Agreement between methods doesn't show that they're right.", "quantities": [{"quantity": "the barrier for one neutral atom to pass through, from where it lands on the upper face (0 where it falls into the opening; a low one can hide a deep trap, as it leaves out the energy to get away), in eV", "methods_and_checks": ["Plane-wave PAW DFT in our DFT code, on a neutral, free-standing sheet. r²SCAN+rVV10 (in TaS₂ and NbS₂, rev-vdW-DF2) relaxed the minima and paths, which the learned potential PET-MAD-S 1.6 proposed, and the other functionals are single points at its structures. The barriers are unchecked, as we found no measured one for a metal's passage through a known opening. Against related measurements, mostly on supported sheets or bulk crystals, r²SCAN+rVV10 missed two of our marks. Taking a top under the free atom's energy plus 0.3 eV as passable, it gave 4 of 5 reported outcomes (3 of them inferred with DFT's help), but not the only one that was blocked, Au at bilayer silica. For K on graphene it gave a binding 46% (0.46 eV) stronger, and a height just over 7% lower, than those on graphite, against marks of 25% and 7%. It met our marks on 6 bond lengths in graphene's holes (1.2% off on average; 4 are EXAFS fits of N-doped carbon powders) and on adatoms' sites and magnetism (5 of 6 right, but not Co's site). The search can miss a lower path or minimum. A second one, with other random starts and twice the effort, moved 5 of 58 random cases' barriers by over 0.1 eV: one down by 0.4 eV (53%), and four up by 8 to 14%. Another learned potential led DFT to a barrier over 0.1 eV lower in 2 of 27 (by 4 to 5%), and to such a deeper minimum in 1 of 28 (by 7% of its binding). Cells about twice as large moved 10 barriers by 0.05 eV on average (1.5% of their mean, but 45% of the smallest), and their binding energies by up to 7%, though the cases that depend most on the k-mesh weren't among them. In 4 cases VASP, on the same structures, differed by up to 0.02 eV in the barrier (at most 8%) and up to 0.13 eV in the binding energy (29% of that one)."], "members": [{"member": "no defect", "r²SCAN+rVV10": 2.18, "HSE06+rVV10": 2.33, "rev-vdW-DF2": 2.07, "RPBE": 2.08}, {"member": "one S vacancy in the upper face", "note": "On the way from below the atom meets a trap, out of which it has to climb about 2.3 eV in r²SCAN+rVV10, more than the barrier from that side.", "r²SCAN+rVV10": 1.2, "HSE06+rVV10": 1.12, "rev-vdW-DF2": 1.34, "RPBE": 1.44}, {"member": "two S vacancies, one in each face and as close as they can be", "r²SCAN+rVV10": 1.56, "HSE06+rVV10": 1.25, "rev-vdW-DF2": 1.79, "RPBE": 1.64}], "agreement": {"margin": 0.1, "all methods": {"on_each_member's_sign": {"agree": 3, "disagree": 0}, "on_each_pair's_order": {"agree": 3, "disagree": 0}}, "HSE06+rVV10 against r²SCAN+rVV10": {"on_each_member's_sign": {"agree": 3, "disagree": 0}, "on_each_pair's_order": {"agree": 3, "disagree": 0}, "mean_difference": -0.08, "mean_absolute_difference_as_percent_of_the_mean_size": 10.9, "mean_absolute_difference_in_changes_between_members_as_percent_of_their_mean_size": 46.9}, "rev-vdW-DF2 against r²SCAN+rVV10": {"on_each_member's_sign": {"agree": 3, "disagree": 0}, "on_each_pair's_order": {"agree": 3, "disagree": 0}, "mean_difference": 0.0867, "mean_absolute_difference_as_percent_of_the_mean_size": 9.7, "mean_absolute_difference_in_changes_between_members_as_percent_of_their_mean_size": 34.7}, "RPBE against r²SCAN+rVV10": {"on_each_member's_sign": {"agree": 3, "disagree": 0}, "on_each_pair's_order": {"agree": 3, "disagree": 0}, "mean_difference": 0.0733, "mean_absolute_difference_as_percent_of_the_mean_size": 8.5, "mean_absolute_difference_in_changes_between_members_as_percent_of_their_mean_size": 34.7}}}, {"quantity": "the atom's binding energy in the deepest minimum that was found at the opening with the sheet's atoms in their places, from the free atom (positive where it binds), in eV", "methods_and_checks": ["Plane-wave PAW DFT in our DFT code, on a neutral, free-standing sheet. r²SCAN+rVV10 (in TaS₂ and NbS₂, rev-vdW-DF2) relaxed the minima and paths, which the learned potential PET-MAD-S 1.6 proposed, and the other functionals are single points at its structures. The barriers are unchecked, as we found no measured one for a metal's passage through a known opening. Against related measurements, mostly on supported sheets or bulk crystals, r²SCAN+rVV10 missed two of our marks. Taking a top under the free atom's energy plus 0.3 eV as passable, it gave 4 of 5 reported outcomes (3 of them inferred with DFT's help), but not the only one that was blocked, Au at bilayer silica. For K on graphene it gave a binding 46% (0.46 eV) stronger, and a height just over 7% lower, than those on graphite, against marks of 25% and 7%. It met our marks on 6 bond lengths in graphene's holes (1.2% off on average; 4 are EXAFS fits of N-doped carbon powders) and on adatoms' sites and magnetism (5 of 6 right, but not Co's site). The search can miss a lower path or minimum. A second one, with other random starts and twice the effort, moved 5 of 58 random cases' barriers by over 0.1 eV: one down by 0.4 eV (53%), and four up by 8 to 14%. Another learned potential led DFT to a barrier over 0.1 eV lower in 2 of 27 (by 4 to 5%), and to such a deeper minimum in 1 of 28 (by 7% of its binding). Cells about twice as large moved 10 barriers by 0.05 eV on average (1.5% of their mean, but 45% of the smallest), and their binding energies by up to 7%, though the cases that depend most on the k-mesh weren't among them. In 4 cases VASP, on the same structures, differed by up to 0.02 eV in the barrier (at most 8%) and up to 0.13 eV in the binding energy (29% of that one)."], "members": [{"member": "no defect", "r²SCAN+rVV10": 3.97, "HSE06+rVV10": 2.92, "rev-vdW-DF2": 4.48, "RPBE": 3.64}, {"member": "one S vacancy in the upper face", "r²SCAN+rVV10": 4.88, "HSE06+rVV10": 3.77, "rev-vdW-DF2": 5.23, "RPBE": 4.36}, {"member": "two S vacancies, one in each face and as close as they can be", "r²SCAN+rVV10": 4.48, "HSE06+rVV10": 3.44, "rev-vdW-DF2": 4.78, "RPBE": 3.89}], "agreement": {"margin": 0.1, "all methods": {"on_each_member's_sign": {"agree": 3, "disagree": 0}, "on_each_pair's_order": {"agree": 3, "disagree": 0}}, "HSE06+rVV10 against r²SCAN+rVV10": {"on_each_member's_sign": {"agree": 3, "disagree": 0}, "on_each_pair's_order": {"agree": 3, "disagree": 0}, "mean_difference": -1.07, "mean_absolute_difference_as_percent_of_the_mean_size": 24.0, "mean_absolute_difference_in_changes_between_members_as_percent_of_their_mean_size": 7.7}, "rev-vdW-DF2 against r²SCAN+rVV10": {"on_each_member's_sign": {"agree": 3, "disagree": 0}, "on_each_pair's_order": {"agree": 3, "disagree": 0}, "mean_difference": 0.387, "mean_absolute_difference_as_percent_of_the_mean_size": 8.7, "mean_absolute_difference_in_changes_between_members_as_percent_of_their_mean_size": 23.1}, "RPBE against r²SCAN+rVV10": {"on_each_member's_sign": {"agree": 3, "disagree": 0}, "on_each_pair's_order": {"agree": 3, "disagree": 0}, "mean_difference": -0.48, "mean_absolute_difference_as_percent_of_the_mean_size": 10.8, "mean_absolute_difference_in_changes_between_members_as_percent_of_their_mean_size": 28.6}}}]}